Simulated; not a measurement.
{"formula": "TaCoRhGa", "space_group": "F-43m", "property": "magnetic ground state among collinear orders", "method": {"name": "r²SCAN", "program": "dft", "known_error": "On metals of V to Ni other than oxides and halides in our tests, it told rightly whether a magnet has a net moment or is an antiferromagnet in 82 of 96, made strong magnets' net moments 14% too large on average, and gave moments to 13 of 22 that have no magnetic order. Its competing phases and elements may have used any of our builds. Put on one zero, their energies agreed within 0.13 meV per atom in nine of ten, but about one magnetic run in fifty ended in another state."}, "notes": ["The moments are spins alone, and a site's is that within a sphere whose radius is about 0.4 of its atom's shortest bond.", "The values with spin–orbit coupling rest on a further run, with no atom moved and the spins started along c. All the others leave it out.", "The polarisation is averaged over about 0.1 eV.", "r²SCAN puts the magnetic metals Cr, Fe and Co too low in energy beside many of their compounds, so one that has been made can seem unstable, most of all where that element is among its competing phases.", "r²SCAN can give a metal moments that are too large, or that the real one lacks, and can choose the wrong order."], "caution": "Some of these results are doubtful; see the notes after them.", "values": {"magnetic_order": "ferromagnetic", "kind_of_order_is_decided_in_this_method": true, "net_moment_μB_per_formula_unit": 2.0, "magnetisation_T": 0.41, "site_moments_μB": {"Ta": 0.06, "Co": 1.64, "Rh": 0.33}, "spin_polarisation_at_fermi_level_percent": 100, "whole_band_gap_of_the_insulating_spin_eV": 0.82, "with_spin_orbit": {"sizes_of_spin_moments_μB": {"Co": 1.63, "Rh": 0.33}, "net_spin_moment_μB_per_formula_unit": 1.99}, "without_it_on_the_same_k_points": {"sizes_of_spin_moments_μB": {"Co": 1.64, "Rh": 0.33}, "net_spin_moment_μB_per_formula_unit": 2.0}, "list_of_orders": [{"order": "parallel spins", "energy_meV_per_magnetic_atom": 0}, {"order": "spins opposed in half of the Co–Co pairs at 4.31 Å", "energy_meV_per_magnetic_atom": 17.4}, {"order": "spins opposed in 2/3 of the Co–Co pairs at 4.31 Å", "energy_meV_per_magnetic_atom": 34}]}, "structure": {"cell": {"a": 6.089}, "sites": [["Ta", "4a", 0, 0, 0], ["Co", "4c", 0.25, 0.25, 0.25], ["Rh", "4d", 0.75, 0.75, 0.75], ["Ga", "4b", 0.5, 0.5, 0.5]], "relaxed_in": "r²SCAN", "starting_structure": "a calculated one from the Alexandria database"}, "ground_state": {"method": "r²SCAN", "program": "dft", "energy_above_hull_meV_per_atom": 38}, "notes_on_the_results": {"notes": ["By their coarse meshes of k-points, the list's energies can be several meV off.", "The crystal's relaxation moved far from the starting structure.", "The crystal's relaxation began in space group I-4m2 with 4 atoms in the primitive cell, and ended within 0.03 Å of the higher symmetry of space group F-43m.", "This is the lowest state found from 13 collinear starts. The list's distances and energies, per Co, are from rougher runs with fewer k-points, on one structure close to the final one. With the two compared states relaxed and with the full k-points, the best other state lies 16.5 meV per Co higher. The gap depends on the magnetic order: on the k-points of the final runs in r²SCAN, an order with opposed spins at +16.5 meV per Co has a gap of about 0.3 eV, where the given order has none.", "It is a half-metal, with its gap in the minority spin."]}}